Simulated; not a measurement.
{"formula": "Ge2SeS", "space_group": "P2_1/m", "property": "point defect", "of": {"defect": "N on Se's site"}, "method": {"name": "r²SCAN+rVV10 supercell at one k-point, searched from several starting structures in PBEsol, corrected for its size, and set against HSE06's band edges", "program": "VASP 6.6.1, with our DFT code for the band edges and the permittivity, and pydefect 0.10.1 for the correction", "known_error": "Twenty-four acceptors' levels were 0.26 eV from measured ones on average, and mostly too deep; formation energies were 0.5 eV off for Schottky and Frenkel pairs, nearly all in halides, and a like calculation of neutral oxygen vacancies was 0.8 eV off."}, "notes": ["Charges from +1 to −1 were calculated, in a supercell of 48 atoms whose images lie 9.7 Å apart. There, at one mean-value k-point, away from Γ, VASP relaxed six defect structures with PBEsol, and then, with r²SCAN+rVV10, the best at each charge that the defect held. A relaxation stops, often at its first step in the second functional, once it is predicted to gain under 4 meV more in the first or 8 meV in the second, and that gain is counted. One that runs out of steps may have up to 50 meV left. The size correction (after Kumagai and Oba) uses a static permittivity of 17 to 22 by axis.", "N₂ is taken as no richer than at 1000 K and 1 bar, and all else is at 0 K.", "The remaining notes are on the crystal's structure and ground state.", "The gap in r²SCAN+rVV10 is typically 20 to 30% too narrow, by our tests."], "caution": "Some of these results are doubtful; see the notes after them.", "structure": {"cell": {"a": 4.499, "b": 3.708, "c": 10.725, "beta": 90.54}, "sites": [["Ge", "2e", 0.1103, 0.25, 0.3669], ["Ge", "2e", 0.3631, 0.25, 0.8847], ["Se", "2e", 0.5082, 0.25, 0.6536], ["S", "2e", 0.9856, 0.25, 0.1462]], "relaxed_in": "r²SCAN+rVV10", "starting_structure": "an ordered model of a disordered alloy, made by putting other elements into a structure from the Materials Project or the Crystallography Open Database and relaxing it with the learned potential PET-OMat"}, "values": {"host_band_gap_eV": 1.54, "stable_charges": [0, -1], "transition_levels": [{"charges": "0/-1", "above_valence_band_eV": 0.04, "below_conduction_band_eV": 1.51, "kind": "probably a shallow acceptor"}], "formation_energy_with_fermi_level_at_valence_band_top_eV": {"0": 2.35, "-1": 2.38}, "formation_energy_with_fermi_level_in_mid_gap_eV": 1.61, "growth_for_these_energies": {"favours_the_defect": "most", "chemical_potentials_from_elements_at_0_K_eV": {"N": -1.03, "Se": -0.48}, "in_equilibrium_with": ["the phases into which the crystal would decompose, in its place", "elemental Ge", "N₂ gas at 1000 K and 1 bar", "solid GeS₂ from the Materials Project"]}, "unpaired_electrons": {"0": 1, "-1": 0}}, "ground_state": {"method": "r²SCAN+rVV10", "program": "our DFT code", "energy_above_hull_meV_per_atom": 30, "magnetic_order": "none"}, "repeats": [{"of": "the study of a defect", "report": ["With r²SCAN+rVV10, our DFT code recomputed the charge states that are stable or nearly so, on VASP's structures, with its own PAW files and elemental energies. The conditions of growth, the permittivity and HSE06's shift of the band edges weren't recomputed. Our DFT code's orbitals weren't examined, so VASP's runs decide which states count, and which of them move with a band edge. VASP's values are in brackets. Counting from the valence-band top, it has (0/−1) at 0.05 eV (0.04 eV). The defect's formation energy in mid-gap is 1.71 eV (1.61 eV).", "VASP finds no donor level, and the states that our DFT code repeated give none."], "run_times": {"this_calculation": ["Our DFT code, r²SCAN+rVV10 single point, 4 runs (48 atoms, 1 k-point): from 16 s (charged cell) to 31 s (spin-polarised) on 4 vCPUs (AMD EPYC), summing to 84 s.", "pydefect, finite-size charge corrections, 2 runs: 3 s each on 4 vCPUs (AMD EPYC).", "Our DFT code, r²SCAN+rVV10 single point with band energies, 2 runs (8 atoms, 120 k-points): 9 s (bands at 4 k-points) and 14 s (bands at 26 k-points) on 4 vCPUs (AMD EPYC).", "Together these used 7.5 vCPU-minutes."]}}], "notes_on_the_results": {"notes": ["Aligned by the mean electrostatic potential, HSE06's valence-band top lies 0.16 eV below r²SCAN+rVV10's, and its conduction-band bottom 0.19 eV above r²SCAN+rVV10's, whose gap is 1.20 eV with the supercell's settings. Unless it is said below, a deep level stays put while those edges move, so its depth changes by that edge's shift.", "At a charge of 0 the hole has a wide orbital made of the band's own states, so that hole's energy is counted from the valence-band top, and moves with it from r²SCAN to HSE06.", "At a charge of −1, it has 3 Ge at 1.93 Å, where Se had 3 Ge at 2.54 to 2.57 Å, and lies 0.5 Å off the site. At a charge of 0, with one unpaired electron, it has 3 Ge at 1.91 to 1.94 Å, where Se had 3 Ge at 2.54 to 2.57 Å, and lies 0.6 Å off the site.", "These energies put the crystal 30 meV per atom above its competing phases of other formulas, so it is taken as level with them, which narrows the chemical potentials' range or fixes them.", "With the Fermi level at the valence-band top, the formation energy is 2.46 eV at a charge of +1. By these runs that charge is never stable, and in a larger cell the defect may not keep it.", "The level (0/−1) is probably shallow, since nearly all of its depth is the correction for the cell's size. Only the nearest neighbours are listed, so longer bonds may be left out."]}, "run_times": {"this_property": ["Our DFT code, r²SCAN single point, 2 runs (8 atoms): 7 s (60 k-points) and 12 s (200 k-points) on 4 vCPUs (AMD EPYC).", "Our DFT code, r²SCAN single point with band energies, 3 runs (8 atoms): from 6 s (60 k-points, bands at 24 k-points) to 16 s (60 k-points, bands at 110 k-points) on 4 vCPUs (AMD EPYC), summing to 33 s.", "Our DFT code, HSE06 single point with band energies (8 atoms, 96 k-points, bands at 4 k-points): 1.8 min on 16 vCPUs (AMD EPYC).", "Our DFT code, r²SCAN DFPT Γ-point phonons, permittivity and Born charges with their ground state (8 atoms, 120 k-points, 360-point k-mesh for the density and further k-points of its own for the field's response): 2.0 min on 16 vCPUs (AMD EPYC).", "pydefect, finite-size charge corrections, 6 runs: 2 to 3 s each on 4 vCPUs (Intel Xeon), summing to 13 s.", "Its runs, timed or not, include those on the perfect crystal, and any on an element, but not those behind its hull of competing phases."]}}